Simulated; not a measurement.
{"formula": "Ca2MgMnSe4", "space_group": "P2/m", "property": "magnetic ground state among collinear orders", "method": {"name": "r²SCAN", "program": "dft", "known_error": "On insulators without a U in our tests, it told rightly whether a magnet has a net moment or is an antiferromagnet in 124 of 135, missed measured ordered moments by 0.4 μB on average, and gave an order to 9 of 22 that really have none. Its competing phases and elements may have used one too. Put on one zero, their energies agreed within 0.13 meV per atom in nine of ten, but about one magnetic run in fifty ended in another state."}, "notes": ["The moments are spins alone, and a site's is that within a sphere whose radius is about 0.4 of its atom's shortest bond.", "A label such as Se2 counts that element's sites, in the structure's order."], "caution": "Some of these results are doubtful; see the notes after them.", "structure": {"cell": {"a": 6.968, "b": 4.032, "c": 6.986, "beta": 109.55}, "sites": [["Ca", "1a", 0, 0, 0], ["Ca", "1f", 0, 0.5, 0.5], ["Mg", "1e", 0.5, 0.5, 0], ["Mn", "1g", 0.5, 0, 0.5], ["Se", "2m", 0.2706, 0, 0.7565], ["Se", "2n", 0.2716, 0.5, 0.2579]], "relaxed_in": "r²SCAN", "starting_structure": "a calculated one from the Alexandria database"}, "values": {"magnetic_order": "antiferromagnetic", "kind_of_order_is_decided_in_this_method": true, "net_moment_μB_per_formula_unit": 0.0, "site_moments_μB": {"Mn": [4.5, -4.5], "Se2": [0.04, -0.04]}, "list_of_orders": [{"order": "the ground state's order (spins opposed in none of the Mn–Mn pairs at 4.03 Å, none at 6.97 Å and all at 6.99 Å)", "energy_meV_per_magnetic_atom": -3.5}, {"order": "spins opposed in all of the Mn–Mn pairs at 4.03 Å, none at 6.97 Å and none at 6.99 Å", "energy_meV_per_magnetic_atom": -3.2}, {"order": "spins opposed in all of the Mn–Mn pairs at 4.03 Å, all at 6.97 Å and none at 6.99 Å", "energy_meV_per_magnetic_atom": -3.2}, {"order": "spins opposed in all of the Mn–Mn pairs at 4.03 Å, none at 6.97 Å and all at 6.99 Å", "energy_meV_per_magnetic_atom": -3.0}, {"order": "parallel spins", "energy_meV_per_magnetic_atom": 0}]}, "ground_state": {"method": "r²SCAN", "program": "dft", "energy_above_hull_meV_per_atom": 43}, "notes_on_the_results": {"notes": ["By their coarse meshes of k-points, the list's energies can be several meV off.", "Spins are parallel out to 6.97 Å, and opposed in all of the Mn–Mn pairs at 6.99 Å and in half at 8.06 Å. The spins form alternating (001) layers, 6.6 Å apart.", "This is the lowest state found from eight collinear starts. The list's distances and energies, per Mn, are from rougher runs with fewer k-points, on the structure relaxed from parallel spins. With the full k-points, and relaxed only where that promised a gain, this state lies 3.5 meV per Mn below parallel spins. Relaxing this order promised next to no gain, so its structure is the one to which the parallel start relaxed. The list leaves out further states, from −2.7 up.", "Without a U, the gap in r²SCAN of a compound with moments on an open d shell can be several times too narrow."]}}